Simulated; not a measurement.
{"film": "amorphous In–Ga–Zn oxide (In:Ga:Zn = 2:1:1)", "defect": "one H in an oxygen vacancy", "method": "Plane-wave PAW DFT in VASP 6.6.1, with the potentials In_d, Ga_d_GW, Zn, O and H, at 450 eV, in a periodic amorphous cell of about 72 metal atoms, made self-consistent at the one k-point (¼, ¼, ¼). Each run begins with a rough one in PBEsol, which in a charged cell gives a BRMIX warning, as it starts from neutral atoms. Every run is a single point at a structure that r²SCAN relaxed in our DFT code, in a cell that a learned potential had quenched. A defect's structure is a minimum from a search about one site. It needn't be the lowest there, nor its charge the stable one. The cell has one defect for about 100 O, and a uniform background cancels any charge. Its O are matched to the perfect film's by the least movement, which also names any vacant site, and a distance from the defect is from the nearest of that site and its H. r²SCAN and LAK are meta-GGAs, and HSE06 is a screened hybrid. A quadrupole coupling, as NMR sees it, is C_Q = eQV_zz/h, where V_zz is the largest principal value in size of the electric field gradient at the nucleus, with the atoms at rest and no spin. η is that tensor's asymmetry, from 0 to 1, and near 1 the sign of C_Q means little. Q is 2.85783 for ²H, −25.58 for ¹⁷O, 772 for ¹¹⁵In, 107 for ⁷¹Ga and 122 for ⁶⁷Zn, in mb (Pyykkö, Mol. Phys. 116, 1328, 2018), the last good to 8%. The cores are frozen, so their polarisation is left out. The atoms described are any H, any hydroxyl's O, the nearest metal to any H on metal and, where electrons are trapped, the nearby metal or pair of metals whose spheres gain most s electrons in r²SCAN. Beside an H, those must also match the metals that hold the electrons in our DFT code. If that leaves no O or no metal, the most changed one is added, which is that within 4 Å whose 1s level the defect moves most, up or down. In, Ga and Zn count as bonded to O within 2.65, 2.35 and 2.5 Å, and to H within 2.45, 2.2 and 2.25, and H to O within 1.3.", "film's_making": "The film is modelled by 8 cubic, periodic and stoichiometric cells of 171 atoms, with no surface and no hydrogen of their own. A learned potential cooled each from a melt, at 10 K/ps from 1,900 to 700 K, at no pressure. r²SCAN relaxed the cells to zero pressure, though a cube keeps a shear stress of about 1 GPa, and aged them: it put a vacancy (neutral, and +2) or a proton at each O, or a hydride beside each metal atom, relaxed, undid that and relaxed again, and kept any form that was over 0.04 eV lower with no O–O or metal–metal bond. A wider search can still find lower ones. A sputtered or ALD film isn't made so, and its structure may differ.", "known_errors": "Against PySCF's r²SCAN with all electrons in 11 small molecules, the gradients at In, Ga and Zn were on average 10 to 12% too small with the usual potentials, and 2 to 4% with semicore ones, which free the next s and p shells. With either they were about 4% too small at O, and 3% too large at H. In four cells of amorphous InGaZnO₄, semicore potentials raised In's by 10%, Ga's by 9% and Zn's by 4%. No value here is corrected for that. In five defects' cells with the usual potentials, a cutoff of 600 eV or four k-points moved an element's in r²SCAN by under 1% on average. No larger cell was tried, and no second code has repeated a film.", "lab_check": "Against seven measured couplings of Zn, Ga and O in crystalline oxides and hydroxides, r²SCAN's median miss was 20%, which misses our bar of 15%, LAK's 20% and HSE06's 18%. r²SCAN's were 20 to 26% too small at three Ga, 43% at the one Zn, and up to 17% too large at three O. With semicore potentials, which we tried afterwards, its median miss was 18%. We found none at In or H, or in a film.", "series": "Quadrupole couplings: single H atoms in oxygen vacancies in amorphous In–Ga–Zn oxide (In:Ga:Zn = 2:1:1)", "cell": {"name": "cell 5, site 77, from a later search", "atoms_with_no_defect": "In36 Ga18 Zn18 O99", "side_Å": 13.19, "film's_density_g/cm³": 6.1}, "charge": "−1", "hydrogen_is": "H on metal", "metals_about_the_vacant_site_in_the_perfect_film": "In2Zn2", "atoms_within_4_Å_of_the_defect_or_described_below,_by_their_numbers_in_this_cell,_xyz_in_Å": "the vacant site: 0.42 1.49 2.04; H 170: 0.00 0.00 0.00; Zn 68: 1.15 0.32 2.84; In 26: 0.79 -0.51 -1.51; In 13: -1.35 1.02 1.57; In 24: 0.33 2.86 3.67; Zn 60: 0.91 2.25 -0.28; O 93: -0.99 2.28 -0.16; O 157: -1.52 -1.99 -0.25; O 111: 2.24 1.14 -1.04; O 143: -0.70 4.05 2.21; O 151: 2.11 1.73 4.33; O 124: 2.12 -0.95 1.85; Zn 71: -1.15 -2.41 1.60; O 107: 0.11 1.00 -2.95; O 119: 1.92 3.71 0.37; O 100: 2.46 -1.64 -1.11; Zn 69: -1.53 1.92 -2.03; O 158: -1.22 1.79 4.76; O 96: 0.53 -0.54 4.58; O 130: -1.89 -0.79 2.57; O 165: -0.20 -1.71 -2.99; O 74: 2.00 4.40 3.05; O 83: -2.90 2.49 2.14; In 5: 3.47 -0.32 0.33; O 144: -2.58 0.29 -2.38; In 25: 3.48 3.27 1.88; Zn 57: -1.46 -0.27 4.46; O 135: -3.48 0.42 0.67; O 84: 3.97 1.27 1.71; In 1: -3.28 -1.07 -0.91; In 10: -2.22 3.92 0.64; In 3: 0.80 5.29 1.29; Ga 48: 1.59 0.55 5.69; In 22: -1.11 -3.37 -1.81; O 98: 0.45 -3.36 2.12", "about_this_form": ["A wider search in r²SCAN has since found a lower form at this site and charge.", "Its H is bonded as at charge +1, and metals nearby trap the two further electrons. Except in Ga-rich films with no In, such forms nearly always lie over their site's form at +1 in HSE06, even with the Fermi level at the conduction edge."], "nuclei": [{"nucleus": "²H of atom 170", "is": "an H on metal", "neighbours_(and_how_many_O_each_metal_has)": "In at 1.77 Å (4 O), In at 2.30 Å (4 O); nearest O at 2.49 and 2.51 Å", "C_Q_MHz": {"r²SCAN": 0.062, "LAK": 0.065, "HSE06": 0.064}, "η": {"r²SCAN": 0.06, "LAK": 0.06, "HSE06": 0.06}}, {"nucleus": "¹⁷O of atom 157", "is": "the most changed O within 4 Å", "neighbours_(and_how_many_O_each_metal_has)": "Zn at 1.93 Å (4 O), In at 2.09 Å (6 O), In at 2.13 Å (5 O)", "from_the_defect_Å": 2.51, "in_the_perfect_film": "Zn at 2.12 Å (4 O), In at 2.20 Å (5 O), In at 2.27 Å (5 O), In at 2.37 Å (6 O)", "moved_from_there_Å": 1.15, "in_the_perfect_film_in_r²SCAN": {"C_Q_MHz": -3.16, "η": 0.19}, "C_Q_MHz": {"r²SCAN": 4.3, "LAK": 4.03, "HSE06": 4.52}, "η": {"r²SCAN": 0.26, "LAK": 0.28, "HSE06": 0.27}}, {"nucleus": "¹¹⁵In of atom 26", "is": "the nearest metal to an H on metal", "neighbours": "O at 2.06, 2.15, 2.20 and 2.25 Å; H at 1.77 Å; nearest metal Zn at 3.03 Å", "from_the_defect_Å": 1.77, "in_the_perfect_film": "O at 2.07, 2.16, 2.18, 2.19 and 2.20 Å; nearest metal Zn at 3.15 Å", "moved_from_there_Å": 0.14, "in_the_perfect_film_in_r²SCAN": {"C_Q_MHz": 170, "η": 0.87}, "C_Q_MHz": {"r²SCAN": 244, "LAK": 242, "HSE06": 258}, "η": {"r²SCAN": 0.72, "LAK": 0.71, "HSE06": 0.7}}, {"nucleus": "¹¹⁵In of atom 13", "is": "a metal with a share of the trapped electrons", "neighbours": "O at 2.14, 2.17, 2.21 and 2.39 Å; H at 2.30 Å; nearest metal Zn at 2.88 Å", "from_the_defect_Å": 1.89, "in_the_perfect_film": "O at 2.10, 2.13, 2.17, 2.22, 2.27 and 2.37 Å; nearest metal Zn at 2.99 Å", "moved_from_there_Å": 0.34, "s_electrons_gained_in_r²SCAN": 0.09, "in_the_perfect_film_in_r²SCAN": {"C_Q_MHz": -225, "η": 0.63}, "C_Q_MHz": {"r²SCAN": 234, "LAK": 234, "HSE06": 248}, "η": {"r²SCAN": 0.51, "LAK": 0.44, "HSE06": 0.48}}, {"nucleus": "⁶⁷Zn of atom 68", "is": "a metal with a share of the trapped electrons", "neighbours": "O at 1.88, 2.04 and 2.27 Å; nearest metal In at 2.80 Å", "from_the_defect_Å": 1.6, "in_the_perfect_film": "O at 1.88, 1.99, 2.06, 2.23 and 2.27 Å; nearest metal Ga at 2.85 Å", "moved_from_there_Å": 0.65, "s_electrons_gained_in_r²SCAN": 0.08, "in_the_perfect_film_in_r²SCAN": {"C_Q_MHz": -25.0, "η": 0.23}, "C_Q_MHz": {"r²SCAN": 25.9, "LAK": 27.0, "HSE06": 26.8}, "η": {"r²SCAN": 0.95, "LAK": 0.89, "HSE06": 0.95}}], "other_atoms_within_4_Å": {"columns": "the atom (and its neighbours), its distance from the defect in Å, C_Q in MHz in the perfect film in r²SCAN, the same here in r²SCAN, LAK and HSE06, and η here in r²SCAN", "rows": ["In 24 (5 O, was 6 O) 2.13 -135 -133 -130 -137 0.29", "Zn 60 (3 O, was 4 O) 2.45 17.3 54.7 55.6 55.0 0.20", "O 93 (In2Zn2) 2.49 0.94 2.46 2.34 2.47 0.76", "O 111 (In2GaZn) 2.72 -3.98 -3.03 -2.88 -3.11 0.63", "O 143 (In4) 2.79 1.71 2.29 2.19 2.34 0.76", "O 151 (InGaZn2) 2.85 1.90 3.05 2.77 3.25 0.61", "O 124 (InGaZn) 2.97 3.66 5.40 4.98 5.63 0.34", "Zn 71 (4 O) 3.11 -17.5 -18.1 -18.3 -18.7 0.70", "O 107 (In2Zn2) 3.11 -3.42 -3.41 -3.18 -3.58 0.48", "O 119 (In3Zn) 3.15 1.60 1.46 1.41 1.46 0.24", "O 100 (In3) 3.16 4.93 4.84 4.37 5.15 0.30", "Zn 69 (4 O) 3.18 18.4 -20.2 -20.4 -21.0 0.97", "O 158 (In2Zn2) 3.20 1.62 1.69 1.58 1.84 0.89", "O 96 (InGaZn2) 3.26 1.24 -1.42 -1.35 -1.48 0.41", "O 130 (In2Zn2) 3.29 0.90 1.39 1.32 1.39 0.76", "O 165 (In2GaZn) 3.45 1.63 1.42 1.38 -1.41 0.88", "O 74 (In3Ga) 3.45 -3.43 -3.79 -3.62 -3.90 0.19", "O 83 (In3) 3.47 3.79 4.34 4.15 4.51 0.30", "In 5 (6 O) 3.50 209 170 169 178 0.55", "O 144 (In2Zn2) 3.52 -2.63 -2.67 -2.56 -2.78 0.42", "In 25 (5 O) 3.54 -156 -175 -174 -188 0.70", "Zn 57 (5 O, was 4 O) 3.54 12.7 13.0 13.3 13.2 0.65", "O 135 (In3Ga) 3.56 3.71 3.18 3.10 3.22 0.17", "O 84 (In2Zn, was In2Zn2) 3.57 -4.35 -5.35 -5.00 -5.60 0.91", "In 1 (6 O, was 5 O) 3.57 236 124 121 131 0.94", "In 10 (6 O) 3.85 -85 -89 -88 -94 0.48", "In 3 (6 O) 3.89 -242 243 243 255 0.62", "Ga 48 (4 O) 3.95 -18.2 17.6 17.6 18.1 0.86", "In 22 (5 O, was 4 O) 3.99 369 240 238 254 0.61", "O 98 (InGaZn) 4.00 4.86 4.28 4.01 4.47 0.44"]}, "run_times": ["r²SCAN ground state, with core levels and field gradients, in VASP, 2 runs (171 atoms): 786 to 950 s each on 16 vCPUs (AMD EPYC).", "LAK ground state, with core levels and field gradients, in VASP (171 atoms): 962 s on 16 vCPUs (Intel Xeon).", "HSE06 ground state, with core levels and field gradients, in VASP (171 atoms): 3,339 s on 16 vCPUs (AMD EPYC)."]}